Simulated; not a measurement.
{"formula": "Cs2SrCd2S4", "space_group": "C2/m", "property": "spin–orbit splittings at the band edges", "method": {"name": "r²SCAN with spin–orbit coupling", "program": "dft", "known_error": "In our tests on 11 semiconductors with no atom heavier than tellurium, r²SCAN's split-off energies were typically 5% under the measured ones (in Carrier and Wei, arXiv:cond-mat/0403409), while its gaps are usually too narrow, and its spin splittings have had only one test against measurement (Sakano et al., arXiv:1205.3005)."}, "notes": ["The bands, and so the gap, were made self-consistent with spin–orbit coupling, with no atom moved.", "The crystal has an inversion, which with time reversal keeps every level twofold, so no band's spins are split.", "The remaining notes are on the crystal's structure and ground state.", "The gap in r²SCAN+rVV10 is typically 20 to 30% too narrow, by our tests."], "values": {"r²SCAN_gap_without_the_coupling_eV": 2.42, "r²SCAN_gap_with_the_coupling_eV": 2.4, "valence_top_at": "Γ", "conduction_bottom_at": "Γ", "valence_spin_splitting_meV": 0, "valence_spin_splitting_coefficient_α_eV_Å": 0, "conduction_spin_splitting_meV": 0, "conduction_spin_splitting_coefficient_α_eV_Å": 0}, "structure": {"cell": {"a": 16.247, "b": 4.286, "c": 8.155, "beta": 108.84}, "sites": [["Cs", "4i", 0.1272, 0, 0.5424], ["Sr", "2a", 0, 0, 0], ["Cd", "4i", 0.3302, 0, 0.0255], ["S", "4i", 0.2043, 0, 0.1656], ["S", "4i", 0.4788, 0, 0.2352]], "relaxed_in": "r²SCAN+rVV10", "starting_structure": "a calculated one from the Alexandria database"}, "ground_state": {"method": "r²SCAN+rVV10", "program": "dft", "energy_above_hull_meV_per_atom": 5, "magnetic_order": "none"}, "notes_on_the_results": {"notes": ["Without the coupling, neither edge is a threefold level that lies clear of the other bands, so no split-off energy is given."]}, "run_times": {"this_property": ["r²SCAN single point, 2 runs (9 atoms): 5 s (36 k-points) and 11 s (160 k-points) on 4 vCPUs (AMD EPYC).", "r²SCAN single point with band energies, 2 runs (9 atoms, 36 k-points): 7 s (bands at 5 k-points) and 14 s (bands at 85 k-points) on 4 vCPUs (AMD EPYC).", "r²SCAN+SOC single point with band energies (9 atoms, 36 k-points, with a search for the band edges over many further k-points): 13 s on 16 vCPUs (Intel Xeon).", "Together these used 5.9 vCPU-minutes."]}}